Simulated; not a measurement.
{"formula": "Ge3SeS2", "space_group": "P2_1/m", "property": "point defect", "of": {"defect": "Se vacancy"}, "method": {"name": "r²SCAN+rVV10 supercell at one k-point, searched from several starting structures in PBEsol, corrected for its size, and set against HSE06's band edges", "program": "VASP 6.6.1, with our DFT code for the band edges and the permittivity, and pydefect 0.10.1 for the correction", "known_error": "Seven anion vacancies' levels were 0.6 eV from measured ones on average; formation energies were 0.5 eV off for Schottky and Frenkel pairs, nearly all in halides, and a like calculation of neutral oxygen vacancies was 0.8 eV off."}, "notes": ["Charges from +2 to 0 were calculated, in a supercell of 72 atoms whose images lie 11.6 Å apart. There, at one mean-value k-point, away from Γ, VASP relaxed seven defect structures with PBEsol, and then, with r²SCAN+rVV10, the best at each charge that the defect held. A relaxation stops, often at its first step in the second functional, once it is predicted to gain under 4 meV more in the first or 8 meV in the second, and that gain is counted. One that runs out of steps may have up to 50 meV left. The size correction (after Kumagai and Oba) uses a static permittivity of 18 to 32 by axis."], "caution": "Some of these results are doubtful; see the notes after them.", "values": {"host_band_gap_eV": 0.9, "stable_charges": null, "transition_levels": null, "formation_energy_with_fermi_level_at_valence_band_top_eV": {"+2": 1.72, "+1": 1.59, "0": 1.46}, "formation_energy_with_fermi_level_in_mid_gap_eV": null, "growth_for_these_energies": {"favours_the_defect": "most", "chemical_potentials_from_elements_at_0_K_eV": {"Se": -0.48}, "in_equilibrium_with": ["the phases into which the crystal would decompose, in its place", "elemental Ge", "solid GeSe from Alexandria"]}}, "structure": {"cell": {"a": 5.785, "b": 3.664, "c": 12.435, "beta": 98.87}, "sites": [["Ge", "2e", 0.1215, 0.25, 0.1519], ["Ge", "2e", 0.255, 0.25, 0.4931], ["Ge", "2e", 0.3393, 0.25, 0.8312], ["Se", "2e", 0.5227, 0.25, 0.2841], ["S", "2e", 0.7333, 0.25, 0.9491], ["S", "2e", 0.9478, 0.25, 0.6117]], "relaxed_in": "r²SCAN+rVV10", "starting_structure": "a calculated one from the Alexandria database"}, "ground_state": {"method": "r²SCAN+rVV10", "program": "our DFT code", "energy_above_hull_meV_per_atom": 64, "magnetic_order": "none"}, "notes_on_the_results": {"notes": ["Aligned by the mean electrostatic potential, HSE06's valence-band top lies 0.14 eV below r²SCAN+rVV10's, and its conduction-band bottom 0.19 eV above r²SCAN+rVV10's, whose gap is 0.57 eV with the supercell's settings. Unless it is said below, a deep level stays put while those edges move, so its depth changes by that edge's shift.", "The defect is neutral at every Fermi level, with no level in the gap. No positive state was found to be stable in the gap (though the crossing (+1/0) lies only 0.13 eV inside the valence band).", "At a charge of 0, its 3 nearest Ge (at first 2.53 to 2.63 Å away) move by 0.1 to 0.6 Å inwards.", "At a charge of +2 it or the atoms near it can rearrange, but the best such structure that was found misses being stable by 0.26 eV where it comes nearest: its 3 nearest Ge (at first 2.53 to 2.63 Å away) move by up to 0.7 Å outwards and 0.2 Å inwards.", "These energies put the crystal 64 meV per atom above its competing phases of other formulas, so it is taken as level with them, which narrows the chemical potentials' range or fixes them.", "No run was made at a negative charge, since the search stops where PBEsol shows no level of the defect's own for more electrons, so such a state isn't ruled out.", "A separate search, for the crystal's doping limits, found this defect lower, with a formation energy at the valence-band top of 1.94 eV at a charge of −2. So which charges are stable isn't settled, nor is any level or energy that this undercuts. With the Fermi level at the conduction-band bottom, S on Se's site and a distant vacancy of S together cost 0.7 eV less, so there this vacancy may turn into such a pair. The charge +1 would be stable if its energy weren't taken to move with the valence-band top from r²SCAN to HSE06. In our runs HSE06 gave about two thirds of such defects a positive charge, so any level near that band may be wrong, and +1 may be stable.", "These numbers aren't settled, and are only for information. The charges that came out stable are 0. In mid-gap the formation energy came out at 1.46 eV.", "No growth is in equilibrium with so unstable a crystal. Its own atoms' chemical potentials are on average 0.06 eV higher than those that are used, and one element's may be many times that, which would shift the formation energies, but not the levels.", "At a charge of +1, where it isn't stable, the last carriers may be the band's own, which only so small a cell holds near the defect.", "The remaining notes are on the crystal's structure and ground state.", "At its size, the gap in r²SCAN+rVV10 is typically 20 to 40% too narrow, by our tests, and can be under half the real one."]}, "run_times": {"this_property": ["Our DFT code, r²SCAN single point, 2 runs (12 atoms): 9 s (40 k-points) and 20 s (144 k-points) on 4 vCPUs (AMD EPYC).", "Our DFT code, r²SCAN single point with band energies (12 atoms, 100 k-points, bands at 148 k-points): 15 s on 16 vCPUs (AMD EPYC).", "Our DFT code, r²SCAN single point with band energies, 2 runs (12 atoms, 100 k-points): 17 s (bands at 22 k-points) and 17 s (bands at 30 k-points) on 4 vCPUs (AMD EPYC).", "Our DFT code, HSE06 single point with band energies (12 atoms, 70 k-points, bands at 6 k-points): 3.4 min on 16 vCPUs (AMD EPYC).", "Our DFT code, r²SCAN single point with band energies (12 atoms, 70 k-points, bands at 4 k-points): 19 s on 4 vCPUs (AMD EPYC).", "Our DFT code, r²SCAN DFPT Γ-point phonons, permittivity and Born charges with their ground state (12 atoms, 100 k-points, further k-points of its own for the field's response): 1.7 min on 16 vCPUs (AMD EPYC).", "pydefect, finite-size charge corrections, 6 runs: 2 s each on 4 vCPUs, summing to 12 s.", "Its runs, timed or not, include those on the perfect crystal, and any on an element, but not those behind its hull of competing phases."]}}